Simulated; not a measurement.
{"formula": "La4CuAl3O12", "space_group": "Im-3m", "property": "effective masses", "method": {"name": "r²SCAN without spin–orbit coupling or phonons, as the bare bands' conductivity masses, averaged over each edge's carriers at 300 K", "program": "The DFT code and BoltzTraP2 26.3.1"}, "notes": ["The distance to the next band is the least at one k-point, among the states within 0.1 eV of the edge.", "The masses are averaged over magnetic domains.", "The moments are held in their order, which a real crystal may have lost at 300 K. Another order, even of nearly the same energy, can halve or double a heavy mass.", "The calculated cell is nearly 8 copies of a smaller one. That folds the bands, so the next band can be the same one, brought from another wavevector.", "The remaining notes are on the crystal's structure and ground state.", "r²SCAN can choose the wrong magnetic order, or give one to a crystal that really has none."], "caution": "Some of these results are doubtful; see the notes after them.", "values": {"electron_mass_mₑ": 8.5, "electron_density_of_states_mass_mₑ": 8.3, "effective_density_of_conduction_states_at_300_K_per_cm3": 6e+20, "distance_to_the_next_conduction_band_of_its_spin_eV": 0.0, "hole_mass_mₑ": 3.3, "hole_density_of_states_mass_mₑ": 8.1, "effective_density_of_valence_states_at_300_K_per_cm3": 5.8e+20, "distance_to_the_next_valence_band_of_its_spin_eV": 0.0}, "structure": {"cell": {"a": 7.61}, "sites": [["La", "8c", 0.25, 0.25, 0.25], ["Cu", "2a", 0, 0, 0], ["Al", "6b", 0, 0.5, 0.5], ["O", "12d", 0.25, 0, 0.5], ["O", "12e", 0.255, 0, 0]], "relaxed_in": "r²SCAN", "starting_structure": "a calculated one from the Alexandria database"}, "ground_state": {"method": "r²SCAN", "program": "dft", "energy_above_hull_meV_per_atom": 37, "magnetic_order": "antiferromagnetic"}, "notes_on_the_results": {"notes": ["The gap of these bands, 1.45 eV, is well under HSE06's, 2.74, but HSE06 can overstate the gaps of such compounds, so either may be the nearer.", "The remaining notes are on the crystal's structure and ground state.", "Without a U, the gap in r²SCAN of a compound with moments on an open d shell can be several times too narrow."], "on_the_method": {"known_error": "We have no test on magnets or on bands as narrow as its electrons' and holes', whose masses depend strongly on the functional, and whose real carriers often hop as small polarons."}}, "run_times": {"this_property": ["r²SCAN single point with band energies, 8 runs (40 atoms, 108 k-points, spin-polarised): from 20 s (bands at 1 k-point) to 2.7 min (bands at 208 k-points) on 16 vCPUs (AMD EPYC), summing to 13 min.", "BoltzTraP2, band interpolation and Boltzmann transport (40 atoms, 26 bands, 464 irreducible k-points): 8 s on 4 vCPUs (Intel Xeon).", "Together these used 3.5 vCPU-hours."]}}